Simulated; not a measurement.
{"formula": "RbLiZnCl4", "space_group": "P2_1/m", "property": "spin–orbit splittings at the band edges", "method": {"name": "r²SCAN with spin–orbit coupling", "program": "dft", "known_error": "In our tests on 11 semiconductors with no atom heavier than tellurium, r²SCAN's split-off energies were typically 5% under the measured ones (in Carrier and Wei, arXiv:cond-mat/0403409), while its gaps are usually too narrow, and its spin splittings have had only one test against measurement (Sakano et al., arXiv:1205.3005)."}, "notes": ["The bands, and so the gap, were made self-consistent with spin–orbit coupling, with no atom moved.", "The crystal has an inversion, which with time reversal keeps every level twofold, so no band's spins are split.", "The remaining notes are on the crystal's structure and ground state.", "The gap of a halide in r²SCAN+rVV10 is typically 25 to 35% too narrow, by our tests."], "caution": "The crystal's structure or ground state is in some doubt; see the notes after the results.", "structure": {"cell": {"a": 5.914, "b": 6.899, "c": 9.285, "beta": 114.48}, "sites": [["Rb", "2e", 0.1392, 0.25, 0.4139], ["Li", "2e", 0.3742, 0.25, 1.006], ["Zn", "2e", 0.676, 0.25, 0.809], ["Cl", "2e", 0.0041, 0.25, 0.0411], ["Cl", "2e", 0.7527, 0.25, 0.5931], ["Cl", "4f", 0.4024, 0.0056, 0.7954]], "relaxed_in": "r²SCAN+rVV10", "starting_structure": "a calculated one from the Alexandria database"}, "values": {"r²SCAN_gap_without_the_coupling_eV": 5.04, "r²SCAN_gap_with_the_coupling_eV": 5.03, "valence_top_at": "Γ", "conduction_bottom_at": "Γ", "valence_spin_splitting_meV": 0, "valence_spin_splitting_coefficient_α_eV_Å": 0, "conduction_spin_splitting_meV": 0, "conduction_spin_splitting_coefficient_α_eV_Å": 0}, "ground_state": {"method": "r²SCAN+rVV10", "program": "dft", "energy_above_hull_meV_per_atom": 26, "magnetic_order": "none"}, "notes_on_the_results": {"notes": ["Without the coupling, neither edge is a threefold level that lies clear of the other bands, so no split-off energy is given.", "The remaining notes are on the crystal's structure and ground state.", "The crystal's relaxation moved far from the starting structure."]}, "run_times": {"this_property": ["r²SCAN single point (14 atoms, 30 k-points): 10 s on 4 vCPUs (Intel Xeon).", "r²SCAN single point (14 atoms, 120 k-points): 12 s on 16 vCPUs (Intel Xeon).", "r²SCAN single point with band energies (14 atoms, 30 k-points, bands at 86 k-points): 8 s on 16 vCPUs (AMD EPYC).", "r²SCAN single point with band energies (14 atoms, 30 k-points, bands at 10 k-points): 11 s on 4 vCPUs (Intel Xeon).", "r²SCAN+SOC single point with band energies (14 atoms, 30 k-points, with a search for the band edges over many further k-points): 18 s on 16 vCPUs (Intel Xeon).", "Together these used 12 vCPU-minutes."]}}